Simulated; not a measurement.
{"formula": "Ga2TeS2", "space_group": "I4_1md", "property": "point defect", "of": {"defect": "Ga vacancy"}, "method": {"name": "HSE06 supercell at one k-point, with the atoms held where r²SCAN+rVV10 left them after a search in PBEsol, and corrected for its size", "program": "VASP 6.6.1, with our DFT code for the band gap and the permittivities, and pydefect 0.10.1 for the correction", "known_error": "This sort of defect wasn't checked systematically, but donors' levels deeper than 0.1 eV were 0.3 eV from measured ones on average, and anion vacancies' 0.5 eV."}, "notes": ["Charges from +1 to −3 were calculated, in a supercell of 50 atoms whose images lie 10.1 Å apart. There, at one mean-value k-point, away from Γ, VASP relaxed 34 defect structures with PBEsol, and then, with r²SCAN+rVV10, the best at each charge that the defect held. A relaxation stops, often at its first step in the second functional, once it is predicted to gain under 4 meV more in the first or 8 meV in the second, and that gain is counted. One that runs out of steps may have up to 50 meV left. The size correction (after Kumagai and Oba) uses a static permittivity of 7.4 to 9.1 by axis.", "Only the nearest neighbours are listed, so longer bonds may be left out.", "The remaining notes are on the crystal's structure and ground state.", "The gap in r²SCAN+rVV10 is typically 20 to 30% too narrow, by our tests.", "With spin–orbit coupling a gap in r²SCAN+rVV10 is usually too narrow, so it needn't be nearer the real one than the gap without."], "caution": "Some of these results are doubtful; see the notes after them.", "structure": {"cell": {"a": 7.079, "c": 10.117}, "sites": [["Ga", "8b", 0, 0.2222, 0], ["Te", "4a", 0, 0, 0.5883], ["S", "8b", 0, 0.2579, 0.2248]], "relaxed_in": "r²SCAN+rVV10", "starting_structure": "a calculated one from the Materials Project"}, "values": {"host_band_gap_eV": 3.02, "stable_charges": [1, -1, -3], "further_charges_may_be_stable": true, "transition_levels": [{"charges": "+1/-1", "above_valence_band_eV": 0.79, "below_conduction_band_eV": 2.23}, {"charges": "-1/-3", "above_valence_band_eV": 2.22, "below_conduction_band_eV": 0.79}]}, "ground_state": {"method": "r²SCAN+rVV10", "program": "our DFT code", "energy_above_hull_meV_per_atom": 0, "magnetic_order": "none"}, "notes_on_the_results": {"notes": ["VASP then ran HSE06 on five of the defect's structures and on the perfect cell, with the atoms held. Those are the states that were stable in r²SCAN or might become so, and the hybrid hasn't tested any other charge. The valence-band top is the perfect cell's highest level, moved by r²SCAN's step from its k-point to the true top, and the gap of 3.0 eV is HSE06's by our DFT code. These values leave out spin–orbit coupling, which narrows the ground state's gap by 0.12 eV.", "As the Fermi level rises through the gap, the defect's charge goes from +1 to −1, then −3. (+1/−1) lies 0.79 eV above the valence-band top and 2.23 eV below the conduction-band bottom. It takes more than one electron at once (negative U), and there the charge 0 lies 0.66 eV higher. (−1/−3) lies 2.22 eV above the valence-band top and 0.79 eV below the conduction-band bottom. It takes more than one electron at once, but there the charge −2 lies 0.01 eV higher, so near that a negative U isn't shown.", "Counting from the valence-band top, the study from r²SCAN+rVV10's energies, in the same gap, has (+1/−1) at 0.64 eV; (−1/−2) at 1.98 eV; (−2/−3) at 2.16 eV.", "At a charge of −3, its 3 nearest S (at first 2.29 to 2.34 Å away) move about 0.1 Å outwards, and its nearest Te (at first 2.56 Å away) moves by under 0.05 Å on average. At a charge of −1, one Te atom nearby moves 1.1 Å towards the site, and then has 1 S at 2.48 Å and 1 Ga at 2.59 Å. At a charge of +1, one Te atom nearby moves 1.0 Å towards the site, and then has 1 S at 2.49 Å and 1 Ga at 2.56 Å, and 4 atoms have between them formed 1 S–S bond of 2.11 Å and 1 S–Te bond of 2.49 Å.", "At a charge of +1 at least one starting structure didn't settle, or rearranged the whole cell, and is left out. At a charge of −1 or above, the vacancy's holes can bond the anions around it in many ways. So further starting structures brought those anions together, or moved one towards the empty site. The most promising new structures, if any, were also relaxed in r²SCAN+rVV10, and count where it finds them clearly lower. A still lower one isn't ruled out.", "HSE06 often makes so wide a gap too narrow, by a few tenths of an eV or, in the widest, by over 2 eV, so levels may lie further from one edge or both than is given, and one just inside the true gap may be missed."]}, "run_times": {"this_property": ["Our DFT code, r²SCAN single point, 2 runs (10 atoms): 7 s (75 k-points) and 13 s (144 k-points) on 4 vCPUs.", "Our DFT code, r²SCAN single point with band energies, 3 runs (10 atoms, 75 k-points): from 12 s (bands at 4 k-points) to 16 s (bands at 43 k-points) on 4 vCPUs, summing to 42 s.", "Our DFT code, HSE06 single point with band energies (10 atoms, 75 k-points, bands at 2 k-points): 81 s on 16 vCPUs (AMD EPYC).", "Our DFT code, r²SCAN DFPT Γ-point phonons, permittivity and Born charges with their ground state (10 atoms, 75 k-points, further k-points of its own for the field's response): 33 s on 16 vCPUs (AMD EPYC).", "pydefect, finite-size charge corrections, 38 runs: 2 to 4 s each on 4 vCPUs, summing to 1.7 min.", "Its runs, timed or not, include those on the perfect crystal, and the semilocal search for the defect's structures."]}}